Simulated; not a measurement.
{"fragment": "Ni(tmeda)(C2H4)Cl", "formula": "NiC8H20N2Cl", "abbreviations": {"tmeda": "tetramethylethylenediamine, C6H16N2"}, "face": "Ni(111)", "about": "Part of a network of reactions for the thermal atomic layer deposition of Ni on itself. The slab was cut from the crystal at rev-vdW-DF2's lattice (a = 3.497 Å), and is 6.1 Å thick, with its lowest 50% of atoms held. It's a magnet in rev-vdW-DF2, with up to 0.7 μB on an atom, and the learned potentials that proposed its structures take no spin. In rev-vdW-DF2's tests of this slab with Cl, CO and an adatom, a finer k-mesh than the energies' moved an energy of adsorption by up to 0.01 eV (0.8%), a wider cell (where the site was the same) by 0.007 eV (0.4%), and more held layers by 0.01 eV (0.6%), where the percentages are of those energies' mean size. r²SCAN+rVV10 makes the clean slab a stronger magnet than rev-vdW-DF2 does (0.81 μB an atom against 0.65), and can stand apart on it: counted from CH₄ and H₂, it puts a C atom 0.48 eV higher, against at most 0.13 on the pure metals without spin.", "method": "Plane-wave PAW DFT. rev-vdW-DF2 made the structures and vibrations, from starts that learned potentials proposed, and r²SCAN+rVV10, optB88-vdW and RPBE are single points on those structures. optB88-vdW is close kin to rev-vdW-DF2, so their agreement shows little, and RPBE has no dispersion, so it binds large fragments too weakly. A star marks what is adsorbed. Each fragment is alone in its cell on a clean face, where a film that grows is crowded and rough. Energies are electronic, with no zero-point energy unless they say so. The slab is Ni100, with its lowest 50 atoms held, in a cell of 1.32 nm² by 25 Å, with a dipole correction. Its k-mesh is 2×2 shifted for structures and 2×2 shifted for energies, which are extrapolated from a Gaussian smearing of 0.2 eV. Each energy had a search for lower electronic states. rev-vdW-DF2's also tested for a magnet, and the other methods have spin only where it found one. Free molecules and solids were relaxed in rev-vdW-DF2 too, in cells and meshes of their own, and each method has one cutoff for them and the slab. Atoms count as bonded within 1.22 times the sum of their covalent radii plus 0.1 Å, and hollows of different stacking aren't told apart. Wavenumbers are with the slab held still, so by the reduced mass the stretch of a bond to one of its atoms is too low, by up to about half where that atom is much the lighter.", "search": "The learned potential PET-MAD relaxed 112 starts, which were made by docking it at random sites. It then tried 96 changes to the lowest. Another learned potential relaxed 144 more starts. DFT relaxed 5 of the proposed structures. Its state came from none of those searches' starts, but from a second search or a saddle's descent.", "known_errors": ["Against 9 binding energies of H, O and small molecules on Ru, Rh and Ir, derived from measurements, the mean absolute error was 0.33 eV (29% of the mean size) in rev-vdW-DF2, 0.49 (43%) in r²SCAN+rVV10, 0.33 (29%) in optB88-vdW and 0.29 (25%) in RPBE. In rev-vdW-DF2, all of them were too strong. RPBE's error is mostly that of NH₃ and two alkanes, which it binds too weakly or not at all. In rev-vdW-DF2, 7 differences between them of over 0.2 eV (0.61 on average) were 25% off, and 100% had the right sign. So rev-vdW-DF2 missed our pass mark (0.2 eV and 25%, with differences under 50% off and 85% right in sign). Trends between faces are barely tested. No measured case had a halogen, a precursor or a large ligand, or was on Mo or a compound.", "In all 26 whole reactions that were checked against tabulated enthalpies (of metal halides, carbonyls and RuO₄), all four methods put the way from the gaseous precursor to the film too far uphill, by a mean 1.6 to 1.9 eV a molecule (47% to 57% of the mean size). Their spread doesn't show this error, and how it's shared among the steps is unknown.", "A random 75 early fragments were searched again, about three times as hard and from another seed. In rev-vdW-DF2 that found a state over 0.1 eV lower (3% of a mean formation energy) in 6 of them, by at most 0.8 eV. The larger ones among them had had about 50 to 65 starts on PET-MAD, where later ones have 112."], "first_starts_that_became_something_else_on_PET-MAD": {"Ni(tmeda)(C2H4)* + Cl*": 44, "Ni(CH2CH)(tmeda)* + Cl* + H*": 11, "Ni(tmeda)* + C2H4* + Cl*": 3, "Ni(CH2CH)(tmeda)Cl* + H*": 2, "others": 2}, "formation_energy_eV": {"reaction": "Ni(solid) + 8 CH4(g) + 2 NH3(g) + HCl(g) → Ni(tmeda)(C2H4)Cl* + 9.5 H2(g)", "rev-vdW-DF2": 5.08, "r²SCAN+rVV10": 5.28, "optB88-vdW": 4.87, "RPBE": 9.83, "range": "4.96 eV, 79% of their mean size (0.41 eV without RPBE)", "signs": "agree"}, "in_rev-vdW-DF2": {"bonded": "Ni to 3 Ni; C to 1 Ni; C to 3 Ni; N to 1 Ni; Cl to 1 Ni", "bonds_to_the_slab_Å": {"Ni1–Ni(s)": [2.32, 2.42, 2.54], "C2–Ni(s)": [2.08], "C5–Ni(s)": [2.09, 2.11, 2.18], "N23–Ni(s)": [2.23], "Cl32–Ni(s)": [2.27]}, "own_bonds_Å": {"Ni1–C2": 2.01, "C2–C5": 1.48, "Ni1–N12": 2.23, "C8–N12": 1.48, "N12–C13": 1.48, "N12–C17": 1.49, "C17–C20": 1.52, "C20–N23": 1.49, "N23–C24": 1.48, "N23–C28": 1.48, "Ni1–Cl32": 2.27}, "bader_charge_e": -0.42, "bader_charges_e": {"Ni1": 0.44, "C2": -0.21, "C5": -0.29, "C8": 0.31, "N12": -0.93, "C13": 0.28, "C17": 0.29, "C20": 0.29, "N23": -0.91, "C24": 0.28, "C28": 0.28, "Cl32": -0.53}, "work_function_eV": {"clean": 5.34, "with_it": 3.67}, "d_band_centre_of_the_bonded_atoms_when_clean_eV": -1.46, "moment_of_the_cell_μB": {"clean": 64.57, "with_it": 63.85}, "largest_move_of_a_slab_atom_Å": 0.28, "wavenumbers_cm-1": "55 69 76 84 100 115 122 128 143 169 173 182 188 205 206 228 233 256 269 284 293 305 310 326 345 380 406 413 442 453 482 530 540 666 753 803 836 934 955 964 985 999 1009 1030 1049 1066 1076 1078 1088 1112 1141 1156 1164 1184 1213 1223 1252 1260 1287 1316 1331 1367 1375 1380 1385 1404 1412 1414 1421 1426 1427 1435 1444 1445 1447 1456 2593 2625 2673 2715 2854 2865 2871 2876 2890 2936 2952 2973 2978 2989 2997 3000 3005 3013 3031 3038", "poses_and_their_eV_above_it_on_the_structures_mesh": [["Ni to 3 Ni; C to 1 Ni; C to 3 Ni; N to 1 Ni; Cl to 1 Ni", 0.0], ["Ni to 3 Ni; C to 1 Ni; C to 3 Ni; Cl to 2 Ni", 0.2], ["Cl to 3 Ni", 0.86]], "structure_Å": "Ni1 0.00 0.00 1.94; C2 1.42 1.39 2.27; H3 2.34 1.00 2.72; H4 0.58 1.41 3.03; C5 1.57 2.72 1.64; H6 2.51 3.26 1.93; H7 0.70 3.40 1.89; C8 0.74 -0.96 4.74; H9 1.12 -1.68 5.48; H10 1.32 -0.03 4.81; H11 -0.31 -0.74 4.97; N12 0.83 -1.50 3.37; C13 0.00 -2.72 3.29; H14 -1.05 -2.45 3.47; H15 0.32 -3.47 4.04; H16 0.07 -3.16 2.28; C17 2.24 -1.72 2.97; H18 2.32 -1.53 1.87; H19 2.85 -0.96 3.47; C20 2.83 -3.11 3.19; H21 2.17 -3.88 2.76; H22 2.96 -3.33 4.27; N23 4.15 -3.28 2.51; C24 4.65 -4.62 2.90; H25 3.94 -5.39 2.58; H26 5.62 -4.80 2.40; H27 4.79 -4.67 4.00; C28 5.12 -2.27 3.00; H29 4.86 -1.27 2.63; H30 5.15 -2.27 4.11; H31 6.11 -2.52 2.61; Cl32 -2.20 -0.43 2.31; Ni(s) -0.93 1.10 -0.01; Ni(s) 0.33 -1.11 -0.07; Ni(s) 1.54 1.06 0.22; Ni(s) 0.32 3.27 0.04; Ni(s) 2.81 3.24 0.05; Ni(s) 4.04 -3.20 0.28; Ni(s) -2.15 -1.06 0.13"}, "doubts": ["Some of these results are doubtful; see the notes after them."], "notes_on_the_results": {"doubts": ["In DFT 2 of its 5 starts didn't stay whole, and the lowest of those became Ni(tmeda)* + C2H4* + Cl*, so this minimum may be a high and short-lived one, whose energy is no guide to how strongly the face binds it."]}, "run_times": ["a search for a fragment's poses with the learned potential PET-MAD (132 atoms): 1,849 s on 16 vCPUs (Intel Xeon).", "relaxations with a learned potential, and not DFT (132 atoms): 42 s on one shared H100.", "rev-vdW-DF2 relaxation of a slab, 6 runs (100 to 132 atoms): 535 to 6,336 s each on 16 vCPUs (AMD EPYC, Intel Xeon).", "rev-vdW-DF2 single point on a slab, with a search for lower electronic states, 3 runs (100 to 132 atoms): 339 to 577 s each on 16 vCPUs (AMD EPYC, Intel Xeon).", "r²SCAN+rVV10 single point on a slab, with a search for lower electronic states, 2 runs (100 to 132 atoms): 732 to 1,551 s each on 16 vCPUs (Intel Xeon).", "optB88-vdW single point on a slab, with a search for lower electronic states, 2 runs (100 to 132 atoms): 453 to 526 s each on 16 vCPUs (AMD EPYC, Intel Xeon).", "RPBE single point on a slab, with a search for lower electronic states, 2 runs (100 to 132 atoms): 389 to 485 s each on 16 vCPUs (AMD EPYC, Intel Xeon).", "rev-vdW-DF2 force constants of an adsorbate by finite differences in the DFT code, 6 runs (132 atoms): 1,467 to 5,396 s each on 16 vCPUs (AMD EPYC, Intel Xeon)."]}